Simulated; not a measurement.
{"formula": "VPt6Zn", "space_group": "P4/mmm", "property": "magnetocrystalline anisotropy and orbital moments", "method": {"name": "r²SCAN with spin–orbit coupling, in the projected form, by second variation, summed by tetrahedra", "program": "dft", "known_error": "On 20 ferromagnetic metals in our tests, given their measured structures and orders, it had the measured easy direction for 16 and the anisotropy constant within a factor of two for 10, but another order can reverse its sign. r²SCAN has no unique form for spins that can tilt. On 60 random magnets with small cells, in the DFT code but with smearing, older PAW data and coarser k-meshes, the spin–orbit part in its multicollinear form, which we trust less, differed from the projected form's by a median of 21%, and had the other sign for 6. In the projected form, second variation came within 10% of self-consistent runs for 56 of the 58 of those that had both."}, "notes": ["With so heavy an element, second variation can be a third off a self-consistent result.", "The anisotropy is for 0 K, and includes the dipolar energy. We haven't tested the orbital moments against measurements.", "An element's sites are numbered as they come in the structure.", "The remaining notes are on the crystal's structure and ground state.", "r²SCAN can give a metal moments that are too large, or that the real one lacks, and can choose the wrong order."], "caution": "The crystal's structure or ground state is in some doubt; see the notes after the results.", "structure": {"cell": {"a": 3.895, "c": 7.763}, "sites": [["V", "1a", 0, 0, 0], ["Pt", "1c", 0.5, 0.5, 0], ["Pt", "1d", 0.5, 0.5, 0.5], ["Pt", "4i", 0, 0.5, 0.2458], ["Zn", "1b", 0, 0, 0.5]], "relaxed_in": "r²SCAN", "starting_structure": "a calculated one from the Alexandria database"}, "values": {"anisotropy_constant_MJ_per_m3": 1.7, "anisotropy_energy_meV_per_magnetic_atom": 1.3, "easy_axis": "c", "direction_is_clear_of_the_k_point_error": true, "orbital_moments_μB": {"spins along c": {"V": 0.071, "Pt1": 0.057, "Pt3": 0.025}, "spins along a": {"V": 0.059, "Pt1": 0.036, "Pt3": 0.016}}}, "ground_state": {"method": "r²SCAN", "program": "dft", "energy_above_hull_meV_per_atom": 0, "magnetic_order": "antiferromagnetic", "kind_of_order_is_decided_in_this_method": false}, "notes_on_the_results": {"notes": ["In the calculated order, spins are parallel out to 5.51 Å, and opposed in all of the V–V pairs at 7.76 Å and in none at 7.79 Å. The real crystal's pattern can be another.", "Spin–orbit coupling is added to the collinear state by second variation. In r²SCAN the spin moments within atomic spheres are V ±1.27, Pt1 ±0.06, Pt3 ±0.03 μB.", "The easy axis is c. Spins at right angles to it, along a, cost 1.25 meV per magnetic atom more, so K = 1.70 MJ/m³, to within about 0.13 from the k-points and how they are summed.", "In meV per magnetic atom, the energy along a less that along c is made of +1.22 from spin–orbit coupling in second variation with smearing, +0.04 from removing the smearing and −0.01 from the dipolar fields between the atoms (without a sample's shape). Half the change in each element's spin–orbit energy is V −0.14, Pt +1.57, Zn +0.00. That splits what two elements cause together equally between them, and would add up to the first part if second order were exact.", "Orbital moments are means over a site's atoms, projected on orthogonalised (Löwdin) atomic orbitals, in second variation, and positive where parallel to the atom's spin.", "The dipolar part is summed over the spin density of the run without spin–orbit coupling. It leaves out each atom's field on itself, taking an atom to be all the points that lie nearest to it.", "In its projected form, r²SCAN sees the spin density only along the direction that is being tested, so a tilt of the spins away from that direction has no exchange field.", "The finest k-mesh has 1,600 points. The directions' energies are summed on it by tetrahedra, which have no smearing but converge more slowly with the k-mesh. The density, the spin and orbital moments and the elements' shares have a Gaussian smearing of 0.1 eV. The PAW data and the cutoff, of 627 eV, are the defaults of the DFT code.", "The remaining notes are on the crystal's structure and ground state.", "The magnetic order is undecided, since the lowest states are too close to rank with confidence."]}, "run_times": {"this_property": ["r²SCAN single point (16 atoms, 200 k-points, spin-polarised): 41 s on 8 vCPUs (Intel Xeon).", "NumPy and SciPy, dipolar sum over the spin density: 10 s on 8 vCPUs (Intel Xeon).", "r²SCAN single point with force-theorem magnetic anisotropy, continued from the converged state (16 atoms, 200 k-points, 1,600-point k-mesh for the non-self-consistent bands, spin-polarised): 6.1 min on 8 vCPUs (Intel Xeon).", "Together these used 56 vCPU-minutes."]}}